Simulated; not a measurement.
{"formula": "La5Ga5Al2", "space_group": "C2/m", "property": "orbital make-up of the electronic states", "method": {"name": "r²SCAN, with Löwdin's projections of the states", "program": "our DFT code", "known_error": "In our tests on 61 crystals, our DFT code and VASP agreed within 0.05 eV on a centre and 1 point on a share nine times in ten, but another choice of orbitals often changes a share by 10 to 60% of itself, and typically moves a centre by 0.1 eV, or by 0.3 for an early metal's d and 0.7 for a metal's p."}, "notes": ["Our DFT code projects the states on free atoms' orbitals, made orthogonal by Löwdin's method, and our own script averages over energy, so counts and shares are approximate.", "A shell's centre is the mean energy of the middle 80% of its filled states, over all its element's atoms, and its marks are the means around their 10% and 90% points. Its count includes its share of the bonds, so a formally empty shell has one too.", "Energies are from the Fermi level, and states are counted down to −12 eV, or −17 for La 5d, Ga 4s, Ga 4p and Al 3p. A shell may have gaps between its marks, so its centre is a mean and needn't be a level. Weight in a distant band can pull a mark far out, and the centre too.", "Densities of states are of both spins, and are converged to about 5%, except beside narrow peaks and in dips. Those at the Fermi level are averaged over about 0.1 eV, so beside a steep edge they take in its tail.", "The rest of the states lies in shells that aren't named, such as most elements' outer s, or in no orbital, as between the atoms. Most metals' empty p shells aren't projected on, so their neighbours' counts and shares take in part of that weight.", "The d shell of La is wide enough to take in part of the neighbours' states, so its weight in the filled states and at the Fermi level can be too high.", "The f shell of La is empty in the free atom, so its count is mixed in from other states, and its weight in the filled states and at the Fermi level depends much on the projection."], "values": {"filled_shells": {"La 5d": {"electrons_per_atom": 2.2, "centre_eV": -1.56, "lower_mark_eV": -5.8, "upper_mark_eV": -0.3}, "La 4f": {"electrons_per_atom": 0.1, "centre_eV": -1.1, "lower_mark_eV": -4.1, "upper_mark_eV": -0.2}, "Ga 4s": {"electrons_per_atom": 1.1, "centre_eV": -6.16, "lower_mark_eV": -7.8, "upper_mark_eV": -3.2}, "Ga 4p": {"electrons_per_atom": 2.2, "centre_eV": -1.74, "lower_mark_eV": -5.4, "upper_mark_eV": -0.4}, "Al 3p": {"electrons_per_atom": 2.1, "centre_eV": -2.46, "lower_mark_eV": -7.5, "upper_mark_eV": -0.5}}, "states_at_the_fermi_level_per_eV_per_atom": 0.58, "mean_states_per_eV_per_atom_in_ranges_from_the_fermi_level": {"−1.5 to 0 eV": 0.86, "−0.3 to 0 eV": 0.63, "0 to 0.3 eV": 0.59, "0 to 1.5 eV": 0.62}, "shares_at_the_fermi_level_percent": {"La 5d": 55, "Ga 4p": 27, "Al 3p": 7, "La 4f": 6, "Ga 4s": 2, "the rest": 4}, "states_at_the_fermi_level_per_eV_per_atom_of_its_element": {"La 5d": 0.76, "La 4f": 0.082, "Ga 4s": 0.021, "Ga 4p": 0.37, "Al 3p": 0.23}}, "structure": {"cell": {"a": 15.601, "b": 4.263, "c": 11.483, "beta": 124.84}, "sites": [["La", "2a", 0, 0, 0], ["La", "4i", 0.3054, 0, 0.4059], ["La", "4i", 0.3704, 0, 0.1881], ["Ga", "2c", 0, 0, 0.5], ["Ga", "4i", 0.0681, 0, 0.3416], ["Ga", "4i", 0.3084, 0, 0.874], ["Al", "4i", 0.3931, 0, 0.739]], "relaxed_in": "r²SCAN", "starting_structure": "a calculated one from the Alexandria database"}, "ground_state": {"method": "r²SCAN", "program": "our DFT code", "energy_above_hull_meV_per_atom": 84, "magnetic_order": "none"}, "notes_on_the_results": {"notes": ["Within 1.5 eV of the Fermi level the density of states, per eV and atom and averaged over about 0.1 eV, is highest (1.09) at −0.75 eV. It stays above half of that from −1.78 to +0.38 eV, which reaches beyond those 1.5 eV. Within 1.5 eV of the Fermi level it is lowest (0.45) at +0.55 eV."]}, "run_times": {"this_property": ["Our DFT code, r²SCAN single point with density of states (12 atoms, 9×9×9 k-mesh, 17×17×17 k-mesh for the density of states): 3.4 min on 16 vCPUs (AMD EPYC)."]}}